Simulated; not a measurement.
{"formula": "Cu2GaBS4", "space_group": "I-4", "property": "point defect", "of": {"defect": "S on B's site"}, "method": {"name": "HSE06 supercell at one k-point, with the atoms held where r²SCAN left them after a search in PBEsol, and corrected for its size", "program": "VASP 6.6.1, with our DFT code for the band gap and the permittivities, and pydefect 0.10.1 for the correction", "known_error": "This sort of defect wasn't checked systematically, but donors' levels deeper than 0.1 eV were 0.3 eV from measured ones on average, and anion vacancies' 0.5 eV."}, "notes": ["Charges from +3 to −3 were calculated, in a supercell of 48 atoms whose images lie 9.5 Å apart. There, at one mean-value k-point, away from Γ, VASP relaxed 28 defect structures with PBEsol, and then, with r²SCAN, the best at each charge that the defect held. A relaxation stops, often at its first step in the second functional, once it is predicted to gain under 4 meV more in the first or 8 meV in the second, and that gain is counted. One that runs out of steps may have up to 50 meV left. The size correction (after Kumagai and Oba) uses a static permittivity of 9.4 to 9.7 by axis.", "Only the nearest neighbours are listed, so longer bonds may be left out.", "The remaining notes are on the crystal's structure and ground state.", "r²SCAN puts Cu's and Ag's filled d levels too high, so such a compound's gap is typically 0.6 to 1.1 eV too narrow, and can close."], "caution": "Some of these results are doubtful; see the notes after them.", "structure": {"cell": {"a": 5.138, "c": 9.851}, "sites": [["Cu", "2a", 0, 0, 0], ["Cu", "2c", 0, 0.5, 0.25], ["Ga", "2b", 0, 0, 0.5], ["B", "2d", 0, 0.5, 0.75], ["S", "8g", 0.2185, 0.2778, 0.8627]], "relaxed_in": "r²SCAN", "starting_structure": "a calculated one from the Open Quantum Materials Database"}, "values": {"host_band_gap_eV": 3.08, "stable_charges": [1, 0, -1, -2, -3], "transition_levels": [{"charges": "+1/0", "above_valence_band_eV": 0.37, "below_conduction_band_eV": 2.71}, {"charges": "0/-1", "above_valence_band_eV": 0.99, "below_conduction_band_eV": 2.09}, {"charges": "-1/-2", "above_valence_band_eV": 1.63, "below_conduction_band_eV": 1.45}, {"charges": "-2/-3", "above_valence_band_eV": 1.99, "below_conduction_band_eV": 1.09}]}, "ground_state": {"method": "r²SCAN", "program": "our DFT code", "energy_above_hull_meV_per_atom": 9, "magnetic_order": "none"}, "notes_on_the_results": {"notes": ["VASP then ran HSE06 on five of the defect's structures and on the perfect cell, with the atoms held. Those are the states that were stable in r²SCAN or might become so, and the hybrid hasn't tested any other charge. The valence-band top is the perfect cell's highest level, moved by r²SCAN's step from its k-point to the true top, and the gap of 3.1 eV is HSE06's by our DFT code.", "As the Fermi level rises through the gap, the defect's charge goes from +1 to 0, then −1, then −2, then −3. (+1/0) lies 0.37 eV above the valence-band top and 2.71 eV below the conduction-band bottom. (0/−1) lies 0.99 eV above the valence-band top and 2.09 eV below the conduction-band bottom. (−1/−2) lies 1.63 eV above the valence-band top and 1.45 eV below the conduction-band bottom. (−2/−3) lies 1.99 eV above the valence-band top and 1.09 eV below the conduction-band bottom.", "Counting from the valence-band top, the study from r²SCAN's energies, in the same gap, has (+1/0) at 0.56 eV; (0/−1) at 1.26 eV; (−1/−2) at 1.55 eV; (−2/−3) at 2.13 eV.", "At a charge of +1, it has 3 S at 2.18 to 2.24 Å, where B had 4 S at 1.95 Å (of which 1 S is now 3.02 Å away), and lies 1.0 Å off the site. At a charge of 0, with one unpaired electron and 52% of the atoms' spin on three S, it has 3 S at 2.15 to 2.38 Å, where B had 4 S at 1.95 Å (of which 1 S is now 2.92 Å away), and lies 0.8 Å off the site. At a charge of −1, it has 3 S at 2.19 to 2.41 Å, where B had 4 S at 1.95 Å (of which 1 S is now 3.01 Å away), and lies 0.9 Å off the site. At a charge of −2, with one unpaired electron and 67% of the atoms' spin on one Cu and two S, it has 2 S at 2.15 to 2.55 Å, 1 Ga at 2.33 Å and 1 Cu at 2.40 Å, where B had 4 S at 1.95 Å (of which 2 S are now 3.03 to 3.09 Å away), and lies 1.4 Å off the site, and one S atom has moved 1.3 Å away from the defect's site. At a charge of −3, it has 2 S at 2.23 to 2.55 Å, 1 Ga at 2.30 Å and 1 Cu at 2.35 Å, where B had 4 S at 1.95 Å (of which 2 S are now 3.11 to 3.21 Å away), and lies 1.6 Å off the site, and one S atom has moved 1.5 Å away from the defect's site.", "HSE06 often makes so wide a gap too narrow, by a few tenths of an eV or, in the widest, by over 2 eV, so levels may lie further from one edge or both than is given, and one just inside the true gap may be missed."]}, "run_times": {"this_property": ["Our DFT code, r²SCAN single point (8 atoms, 75 k-points): 9 s on 4 vCPUs (AMD EPYC).", "Our DFT code, HSE06 single point with band energies (8 atoms, 75 k-points, bands at 5 k-points): 46 s on 16 vCPUs (AMD EPYC).", "Our DFT code, r²SCAN single point with band energies (8 atoms, 128 k-points, bands at 4 k-points): 9 s on 4 vCPUs (AMD EPYC).", "Our DFT code, r²SCAN DFPT Γ-point phonons, permittivity and Born charges with their ground state (8 atoms, 128 k-points, further k-points of its own for the field's response): 21 s on 16 vCPUs (AMD EPYC).", "pydefect, finite-size charge corrections, 39 runs: 2 to 3 s each on 4 vCPUs (AMD EPYC), summing to 86 s.", "Its runs, timed or not, include those on the perfect crystal, and the semilocal search for the defect's structures."]}}